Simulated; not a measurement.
{"formula": "MnS", "space_group": "F-43m", "property": "relaxed structure and ground state", "method": {"name": "r²SCAN+rVV10", "program": "dft", "in_general": "The crystal is relaxed with density functional theory in a plane-wave PAW code, using r²SCAN+rVV10, with spin. That is r²SCAN, a meta-GGA functional, with the nonlocal rVV10 term for dispersion forces. DFT starts from a learned potential's guess (PET-MAD or PET-OMat) where that lies near the starting structure, and from the starting structure too where the guess goes far. A few collinear magnetic orders are tried wherever a moment survives, and the relaxation keeps the starting symmetry unless such an order lowers it. All this is at 0 K, for perfectly ordered crystals, without zero-point energy, spin–orbit coupling or a Hubbard U."}, "structure": {"cell": {"a": 5.515}, "sites": [["Mn", "4a", 0, 0, 0], ["S", "4c", 0.25, 0.25, 0.25]], "relaxed_in": "r²SCAN+rVV10", "starting_structure": "a measured one from the Crystallography Open Database", "before_relaxation": {"space_group": "F-43m", "cell": {"a": 5.6}, "sites": [["Mn", "4a", 0, 0, 0], ["S", "4c", 0.25, 0.25, 0.25]]}}, "values": {"volume_Å3_per_atom": 20.97, "density_g_per_cm3": 3.45, "formation_energy_eV_per_atom": -1.103, "cohesive_energy_eV_per_atom": 4.37, "band_gap_eV": 2.0, "least_direct_gap_eV": 2.1, "magnetic_order": "antiferromagnetic", "net_spin_moment_μB_per_formula_unit": 0.0, "largest_atomic_spin_moment_μB": 4.09}, "measured": ["Measured at an unlisted temperature: a = 5.600 Å (Wyckoff, Crystal Structures, volume 1, 1963; COD 9008854). The relaxed volume is 4.5% smaller."], "notes_on_the_results": {"notes": ["Relaxed MnS: space group F-43m, 2 atoms in the primitive cell, 20.97 Å³ per atom, 3.45 g/cm³", "Neighbours: Mn has 4 S at 2.39 Å [MnS₄ tetrahedron]. S has 4 Mn at 2.39 Å. The shortest Mn–Mn distance is 3.90 Å.", "Formation energy: −1.103 eV per atom, from antiferromagnetic δ-Mn (space group Im-3m, lower in r²SCAN+rVV10 than its usual form) and orthorhombic S₈ (space group Fddd).", "Magnetism: antiferromagnetic, with no net moment. Spins are opposed in 2/3 of the Mn–Mn pairs at 3.90 Å and in 1/3 at 5.51 Å. The moments within atomic spheres, whose radii are about 0.4 of each atom's shortest bond and so grow with it, are Mn ±4.09 μB.", "This is the lowest state found from four collinear starts. On the structure relaxed from parallel spins, rougher runs with fewer k-points give the states these energies in meV per Mn, by the share of Mn–Mn pairs that are opposed: this order (2/3 at 3.98 Å and 1/3 at 5.62 Å), −182; 2/3 at 3.98 Å and none at 5.62 Å, −178; half at 3.98 Å and all at 5.62 Å, −137; parallel, 0. With each relaxed and with the full k-points, this state lies 210 meV per Mn below parallel spins.", "This order strains the crystal by up to 0.6%, which is averaged out in the structure above.", "Band gap (r²SCAN+rVV10): 2.00 eV, indirect. The least direct gap is 2.10 eV. That is in the zone of the magnetic cell, which is 4 times as large as the crystal's primitive cell and folds its bands."]}, "run_times": {"this_calculation": ["r²SCAN+rVV10 single point, 13 runs (spin-polarised): from 5 s (2 atoms, 432 k-points, light settings) to 2.2 min (8 atoms, 256 k-points) on 4 vCPUs (Intel Xeon), summing to 7.1 min.", "r²SCAN+rVV10 relaxation, 3 runs (spin-polarised): from 22 s (2 atoms, 432 k-points, 4 steps) to 4.1 min (8 atoms, 75 k-points, 6 steps) on 4 vCPUs (Intel Xeon), summing to 5.0 min.", "r²SCAN+rVV10 single point with band energies (8 atoms, 256 k-points, bands at 62 k-points, spin-polarised): 39 s on 16 vCPUs (Intel Xeon).", "r²SCAN+rVV10 single point with band energies (8 atoms, 256 k-points, bands at 11 k-points, spin-polarised): 37 s on 4 vCPUs (Intel Xeon).", "Together these used 61 vCPU-minutes."]}}